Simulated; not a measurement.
{"property": "core-level binding energies and their shifts (XPS)", "surface": "amorphous Al₂O₃ with 7.2 F per nm²", "species": "InMe3 (trimethylindium), after a reaction on the surface. It is split into C2H6In (bonded to the surface's F) and CH3 (bonded to the surface's Al). Within the adsorbate 1 In–C bond opened. Within the slab 1 Al–O and 1 Al–F bonds opened and 1 Al–F bond formed.", "structure_from": "r²SCAN+rVV10 in our DFT code relaxed it, after a search with a learned potential. That search was for the whole adsorbate and met this product on the way, so other products may lie lower, and the barrier to it wasn't calculated. In that functional it lies at -1.89 eV from the clean slab and the free adsorbate.", "series": ["Core levels of the products of the adsorption of the compounds MMe3 on amorphous Al₂O₃ with 7.2 F per nm², changing the central atom M", "Core levels of the products of the adsorption of InMe3 on amorphous Al₂O₃, changing how the surface is ended"], "slab": "The slab was cut from a glass that the learned potential PET-MAD-S 1.6 quenched from the melt, and that r²SCAN+rVV10 relaxed to zero stress. Its lower part is held, and carries three split water molecules. That potential placed the water, and annealed the slab, and r²SCAN+rVV10 then chose among several forms. The top's F atoms took the places of the hydroxyls from four split water molecules. Here its cell has 36 Al, 53 O, 8 F, 15 H, In and 3 C in all, on 1.11 nm², which makes 0.90 of the added species per nm². This is one patch of 1.1 nm² of one glass, whose sites differ from each other and from other patches'. The clean face is metastable, as a rearranged form of a slab of 103 atoms lies about 1.2 eV lower in r²SCAN+rVV10.", "definition": "A binding energy is the energy that takes one electron out of that atom's core shell, with the other electrons relaxed and the nuclei held, as in the main line of an X-ray photoelectron spectrum (XPS). It counts from the clean face's vacuum level, with the substrate's own lines held where they are on the clean face, as spectra are aligned in practice. A measured spectrum counts from the sample's Fermi level, and so lies several eV lower, so it's the distances between the lines here, the substrate's included, that compare with one. A shift is this line less the other, so that a positive one is a higher binding energy. Its initial-state part is the change in the depth of the shell's Kohn–Sham level without a hole, and its final-state part is the rest, which is negative where the hole is better screened. Satellites, multiplets and vibrations are left out.", "method": "Plane-wave PAW DFT in VASP 6.6.1, in r²SCAN, HSE06 and PBEsol, all on that one structure, with a cutoff of 450 eV, real-space projectors, Gaussian smearing of 0.05 eV, the Γ point, and the Coulomb kernel cut off across the vacuum. The PAW files are Al_GW, O, F, H, In_d and C. Each energy is the difference of two self-consistent total energies, with and without the hole (ΔSCF). The hole is spherical and has no spin, and the rest of the core is frozen. The runs have no spin. The electron leaves the slab. Our own classical correction turns the thin slab, with a hole in every cell, into a thick solid with one hole. It treats the hole as a charge in a layered dielectric (after Komsa and Pasquarello, Phys. Rev. Lett. 110, 095505, 2013), whose permittivity is the slab's own answer to a field in r²SCAN. With a hole the bands' fillings are held, with few or no empty bands, so VASP's warnings of too few bands and of their order are expected. The energy is minimised until a step gains under 3 meV, or for at most 16 steps (twice, if those still gain over 30), in PBEsol from the ground state's orbitals, and then in each other functional from the last one's. That aims at the state which grows out of the ground state, though where the hole pulls an empty level down, electrons can drift into it. Charges are Bader's, from critic2, and count the hole's own. They're only a rough guide to a shift, since a hole makes its atom's basin swell, and the border between two atoms of one element moves easily. So a species' gain of Bader electrons overstates what the hole draws from the slab, most of all where its atom is bonded to the surface. A bond here is a distance within about 0.4 Å of the sum of two covalent radii.", "scale": "The calculation gives only differences, so each functional is made to match one measured line of each element, which no shift depends on: In 3d5/2 at 443.9 eV from the Fermi level in indium (as given by the X-Ray Data Booklet), with HSE06 made to match r²SCAN on InMe3 gas instead; C 1s at 290.84 eV in CH4 gas (as given by Wang and Chong, 2025); Al 2p3/2 at 72.7 eV from the Fermi level in aluminium (as given by Preobrajenski et al., 2021), with HSE06 made to match r²SCAN on AlCl3 gas instead; F 1s at 694.31 eV in HF gas (as given by Beach, 1985); O 1s at 539.9 eV in H2O gas (as given by Ozaki et al., 2016). ", "known_errors": "Our lab check was on OH, water and small molecules on oxides, half of them on TiO₂. r²SCAN missed 14 measured shifts between two lines of one element in one sample by 0.30 eV on average, or 11% of their mean size (HSE06 by 0.31 eV and PBEsol by 0.29 eV), and by 1.1 at most, and had the right sign in 14 of the 14 of 0.2 eV or more. It missed 4 distances between lines of unlike elements by 0.34 eV on average, or 0.16% (HSE06 by 0.26 eV and PBEsol by 0.53 eV), and by 0.5 at most. That met our own marks. It had no case like this one, with such a species on this sort of substrate, so these values' errors may be larger. The scale of In and Al is set in a metallic crystal, and carries over to other materials less well. On such scales r²SCAN's binding energies of gases were off from measurements by -0.1 to +0.1 eV for Sn, -1.2 to -0.3 eV for Ti, -1.1 to -0.3 eV for Cr, +0.3 to +0.4 eV for Fe and +0.2 to +0.9 eV for Co (at most 0.3%), and no other element was tested. A distance between such a line and another element's has that error too, and shifts between like compounds should be surer. On the molecules by which we chose the PAW files, r²SCAN's shifts differed on average from those of all-electron PySCF, whose whole core relaxes, by 0.04 eV for In (2%; 3 molecules; 0.08 eV in the final-state part alone), 0.05 eV for C (1%; 10 molecules; 0.03 eV in the final-state part alone), 0.15 eV for Al (6%; 6 molecules; 0.09 eV in the final-state part alone), 0.03 eV for F (3%; 8 molecules; 0.01 eV in the final-state part alone) and 0.03 eV for O (2%; 8 molecules; 0.05 eV in the final-state part alone). In tests on a few insulators and semiconductors, a line moved by 0.03 eV on average and 0.16 at most with the holes twice as far apart, at the same coverage (21 holes, in PBEsol); by 0.03 eV on average and 0.10 at most with a thicker slab (9 holes, in PBEsol); by 0.01 eV on average and 0.08 at most with a finer k-mesh (15 holes, in PBEsol); by 0.03 eV on average and 0.13 at most with a cutoff of 600 eV and exact projectors (9 holes, in r²SCAN). Between our thin slabs of one compound, the distance of the substrate's own lines from each other varies by up to about 0.4 eV (0.7 in SrTiO₃). No shift of a surface species from a free molecule was checked against measurements, and such a one also has the error of the face's vacuum level. The lines are for this coverage, and include the field of the species in the other cells. In three PBEsol tests outside metals, a quarter of the coverage moved a line by 0.14 to 0.37 eV, or 14 to 27% of the species' change to the vacuum level. A line also depends on its structure: bonds 0.02 Å shorter moved one molecule's Hf 4f by 0.22 eV.", "not_calculated": "The lines of 2 further sorts of atom in or beside the species.", "substrate": {"about": "Its own lines are of a hole on one atom near the clean slab's middle, which is only 5 Å under its outermost atoms, moved by their initial-state shifts to the mean of that element's atoms there.", "binding_energy_eV": {"Al 2p3/2": {"r²SCAN": 81.18, "HSE06": 81.2, "PBEsol": 80.92}, "O 1s": {"r²SCAN": 537.72, "HSE06": 537.72, "PBEsol": 537.74}}, "standard_deviation_of_those_atoms'_levels_in_r²SCAN_eV": {"Al": 0.41, "O": 0.36}, "electronic_permittivity_in_the_slab's_middle_in_r²SCAN": 2.8, "change_of_the_vacuum_level_from_the_clean_face's_in_r²SCAN_eV": -1.65}, "lines": [{"line": "In 3d5/2", "atom": "In1", "which_is": "In in C2H6In, bonded to 2 C, and to 2 F of the surface", "atoms_like_it_with_itself": 1, "bond_lengths_ang": {"C": [2.12, 2.13], "surface F": [2.2, 2.25]}, "height_over_the_clean_face's_outermost_heavy_atom_ang": 1.3, "binding_energy_eV": {"r²SCAN": 452.41, "HSE06": 452.45, "PBEsol": 452.29}, "shifts": [{"from": "free InMe3's In bonded to 3 C", "eV": {"r²SCAN": 1.92, "HSE06": 1.96, "PBEsol": 1.78}, "initial-state_part_in_r²SCAN_eV": 2.48, "final-state_part_in_r²SCAN_eV": -0.56}], "in_r²SCAN": {"bader_charge_without_and_with_the_hole_e": [1.42, 1.84], "species'_gain_of_bader_electrons_with_the_hole": 0.12, "correction_for_the_hole's_images_already_included_eV": 3.19}}, {"line": "C 1s", "atom": "C2", "which_is": "C in CH3, bonded to 3 H, and to Al of the surface", "atoms_like_it_with_itself": 1, "bond_lengths_ang": {"H": [1.09, 1.09, 1.09], "surface Al": [1.94]}, "height_over_the_clean_face's_outermost_heavy_atom_ang": 0.9, "binding_energy_eV": {"r²SCAN": 290.33, "HSE06": 290.41, "PBEsol": 290.36}, "shifts": [{"from": "free InMe3's C bonded to 3 H and In", "eV": {"r²SCAN": 0.98, "HSE06": 1.02, "PBEsol": 0.88}, "initial-state_part_in_r²SCAN_eV": 1.22, "final-state_part_in_r²SCAN_eV": -0.24}], "in_r²SCAN": {"bader_charge_without_and_with_the_hole_e": [-0.73, -1.39], "species'_gain_of_bader_electrons_with_the_hole": 0.17, "correction_for_the_hole's_images_already_included_eV": 3.13}}, {"line": "C 1s", "atom": "C3", "which_is": "C in C2H6In, bonded to 3 H and In", "atoms_like_it_with_itself": 2, "bond_lengths_ang": {"H": [1.09, 1.09, 1.09], "In": [2.12]}, "height_over_the_clean_face's_outermost_heavy_atom_ang": 3.0, "binding_energy_eV": {"r²SCAN": 291.0, "HSE06": 291.07, "PBEsol": 291.07}, "shifts": [{"from": "free InMe3's C bonded to 3 H and In", "eV": {"r²SCAN": 1.65, "HSE06": 1.69, "PBEsol": 1.59}, "initial-state_part_in_r²SCAN_eV": 2.22, "final-state_part_in_r²SCAN_eV": -0.57}], "in_r²SCAN": {"bader_charge_without_and_with_the_hole_e": [-0.42, -1.21], "species'_gain_of_bader_electrons_with_the_hole": 0.08, "correction_for_the_hole's_images_already_included_eV": 3.36}}, {"line": "Al 2p3/2", "atom": "Al4", "which_is": "surface Al bonded to 2 F and O, and to C of the species", "atoms_like_it_with_itself": 1, "bond_lengths_ang": {"F": [1.73, 1.79], "O": [1.75], "species C": [1.94]}, "height_over_the_clean_face's_outermost_heavy_atom_ang": 0.0, "binding_energy_eV": {"r²SCAN": 81.2, "HSE06": 81.21, "PBEsol": 80.98}, "shifts": [{"from": "the substrate's own line", "eV": {"r²SCAN": 0.02, "HSE06": 0.01, "PBEsol": 0.05}, "initial-state_part_in_r²SCAN_eV": -0.41, "final-state_part_in_r²SCAN_eV": 0.43}], "in_r²SCAN": {"bader_charge_without_and_with_the_hole_e": [2.43, 2.78], "correction_for_the_hole's_images_already_included_eV": 3.03}}, {"line": "F 1s", "atom": "F5", "which_is": "surface F bonded to Al, and to In of the species", "atoms_like_it_with_itself": 2, "bond_lengths_ang": {"Al": [1.73], "species In": [2.2]}, "height_over_the_clean_face's_outermost_heavy_atom_ang": -0.1, "binding_energy_eV": {"r²SCAN": 692.6, "HSE06": 692.55, "PBEsol": 692.49}, "in_r²SCAN": {"bader_charge_without_and_with_the_hole_e": [-0.84, -0.03], "range_of_the_like_atoms'_initial-state_shifts_from_this_one_eV": [0.0, 0.26], "correction_for_the_hole's_images_already_included_eV": 3.02}}, {"line": "O 1s", "atom": "O6", "which_is": "surface O bonded to 2 Al", "atoms_like_it_with_itself": 1, "bond_lengths_ang": {"Al": [1.69, 1.75]}, "height_over_the_clean_face's_outermost_heavy_atom_ang": -2.3, "binding_energy_eV": {"r²SCAN": 536.06, "HSE06": 536.02, "PBEsol": 536.11}, "shifts": [{"from": "the substrate's own line", "eV": {"r²SCAN": -1.66, "HSE06": -1.7, "PBEsol": -1.63}, "initial-state_part_in_r²SCAN_eV": -1.71, "final-state_part_in_r²SCAN_eV": 0.05}], "in_r²SCAN": {"bader_charge_without_and_with_the_hole_e": [-1.62, -0.89], "correction_for_the_hole's_images_already_included_eV": 2.78}}, {"line": "Al 2p3/2", "atom": "Al7", "which_is": "surface Al bonded to 3 O and F", "atoms_like_it_with_itself": 1, "bond_lengths_ang": {"O": [1.69, 1.75, 1.83], "F": [1.73]}, "height_over_the_clean_face's_outermost_heavy_atom_ang": -1.7, "binding_energy_eV": {"r²SCAN": 80.54, "HSE06": 80.54, "PBEsol": 80.32}, "shifts": [{"from": "the substrate's own line", "eV": {"r²SCAN": -0.65, "HSE06": -0.66, "PBEsol": -0.61}, "initial-state_part_in_r²SCAN_eV": -0.94, "final-state_part_in_r²SCAN_eV": 0.29}], "in_r²SCAN": {"bader_charge_without_and_with_the_hole_e": [2.49, 2.98], "correction_for_the_hole's_images_already_included_eV": 2.82}}], "agreement_of_the_functionals": {"shifts_whose_sign_they_agree_on": 5, "shifts_whose_sign_they_disagree_on": 0, "other_shifts_within_0.1_eV_of_zero_in_one_or_more": 1, "their_mean_span": "0.10 eV, or 8% of the shifts' mean size"}, "clean_face's_top_atoms'_binding_energies_in_r²SCAN_eV": ["F bonded to 2 Al, 0.0 Å deep: 692.31", "F bonded to 2 Al, 1.3 Å deep: 693.33", "Al bonded to 2 F and 2 O, 1.0 Å deep: 81.18", "Al bonded to 2 F and 2 O, 2.4 Å deep: 81.94", "O bonded to 3 Al, 2.1 Å deep: 537.58", "O bonded to 3 Al, 2.3 Å deep: 538.76", "F bonded to Al, 0.5 Å deep: 690.53", "F bonded to Al, 1.5 Å deep: 691.86", "Al bonded to 2 F and 3 O, 1.5 Å deep: 81.08", "Al bonded to F and 4 O, 2.0 Å deep: 82.10", "Al bonded to 4 O and 2 F, 2.7 Å deep: 81.97", "Al bonded to 4 O, 2.9 Å deep: 80.53", "Al bonded to 4 O, 2.7 Å deep: 81.53"], "structure": {"about": "In Å, with z along the outward normal. The atoms with lines are numbered, and the rest of the species and the slab's nearest atoms follow.", "cell_ang": [[10.363, 0.0, 0.0], [-0.074, 10.699, 0.0], [0.0, 0.0, 26.0]], "atoms": ["In1 0.00 0.00 0.00", "C2 0.96 3.96 -0.37", "C3 -1.08 -0.47 1.76", "Al4 -0.66 3.36 -1.23", "F5 -1.48 -0.94 -1.33", "O6 -0.07 -0.23 -3.56", "Al7 -1.65 -0.52 -3.01", "H 1.13 5.02 -0.56", "H 1.83 3.42 -0.74", "H 0.95 3.83 0.72", "C 1.80 0.29 -1.09", "H 1.65 1.12 -1.79", "H 2.03 -0.62 -1.64", "H 2.63 0.53 -0.42", "H -2.10 -0.12 1.61", "H -1.09 -1.55 1.91", "H -0.65 0.01 2.64", "F -1.16 1.85 -0.56", "Al 1.21 0.23 -4.65", "O -2.78 0.79 -3.28", "O -0.89 3.33 -2.97", "F -2.04 4.51 -1.18", "O -2.91 -1.63 -3.73", "O 1.86 -1.48 -4.86", "F 1.12 2.00 -4.30", "Al -3.87 -0.19 -4.46", "Al -1.98 4.83 -3.07", "O 0.25 0.37 -6.20", "F -0.59 5.94 -2.57", "F 4.22 -2.32 -2.70", "Al 0.59 -2.46 -5.49", "O -2.58 -0.32 -5.91", "O -0.68 -3.11 -4.50", "Al -2.45 -3.13 -4.50", "Al -2.95 2.28 -4.16", "Al -1.43 0.94 -6.34", "O 1.33 4.51 -3.90", "O -1.53 2.32 -5.23", "F 1.91 -3.74 -3.25", "Al -0.04 3.32 -4.60", "O 3.91 2.92 -3.69"]}, "run_times": ["the ground state of a slab in VASP, in PBEsol and then r²SCAN and then HSE06, with its answer to a field (116 atoms): 601 s on 16 vCPUs (AMD EPYC).", "a core hole of a slab in VASP, in PBEsol and then r²SCAN and then HSE06, 7 runs (116 atoms): 314 to 571 s each on 16 vCPUs (AMD EPYC, Intel Xeon)."]}